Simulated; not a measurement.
{"formula": "LaCrMnC2", "space_group": "I-4m2", "property": "optical response and colour of a metal", "method": {"name": "r²SCAN", "program": "dft", "known_error": "In our tests on 21 metals, its reflectance near 633 nm missed the measured one by 4 percentage points in the median, but by 19 to 28 in copper, TiN and AuAl₂, and in an earlier test by 38 in VN."}, "notes": ["The spectrum is that of independent particles, without local fields or spin–orbit coupling. The free electrons' damping isn't calculated, but taken as 0.1 eV. The transitions between bands are smeared by 0.1 eV, and their lifetimes, which would smooth peaks and dips, are left out.", "A reflectance is a flat surface's at normal incidence, and the colour is that of its mirror reflection in daylight. They and ε are means over polarisations. The film is free-standing and has that mean ε, and the sunlight is AM1.5G. The sphere is far smaller than the wavelength, and a value for a range is a mean over photon energy.", "These are the figures of the magnetic order that is given, and can change much with that order. The plasma energy and colour can be far off if the moments are false. r²SCAN misplaces the f levels of La, so the transitions from or to them are unreliable.", "The lowest plasmon is taken as the first energy at which ε₁ rises through zero with an ε₂ under 2, or under 5 if that zero is sharp. The strongest peak of energy loss can lie far higher. Over 8 eV ε₁ often grazes zero, so the plasmon can be many eV wide, and another zero could have counted. Its energy hasn't been tested against measurement.", "The remaining notes are on the crystal's structure and ground state.", "r²SCAN puts the magnetic metals Cr, Fe and Co too low in energy beside many of their compounds, so one that has been made can seem unstable, most of all where that element is among its competing phases.", "r²SCAN can give a metal moments that are too large, or that the real one lacks, and can choose the wrong order."], "caution": "The crystal's structure or ground state is in some doubt; see the notes after the results.", "values": {"unscreened_plasma_energy_of_free_electrons_eV": 2.94, "least_unscreened_plasma_energy_over_polarisations_eV": 1.64, "polarisation_of_plasmon_and_onset": "across c", "lowest_plasmon_eV": 12.19, "interband_onset_eV": null, "reflectance_percent": {"450 nm": 41, "550 nm": 49, "633 nm": 51, "650 nm": 52}, "permittivity_at_633_nm": {"ε1": -0.58, "ε2": 16}, "interband_ε2": {"0.5 eV": 26, "0.75 eV": 41, "1 eV": 35, "1.25 eV": 30, "1.5 eV": 28, "2 eV": 16, "3 eV": 10, "5 eV": 9.9}, "plasmonic_quality_−ε1/ε2_at_633_nm": 0.04, "colour_CIELAB": {"L*": 75, "a*": -1, "b*": 7, "C*": 8}, "sunlight_absorbed_by_an_opaque_piece_percent": 47, "daylight_through_a_10_nm_film_percent": 30, "width_of_hyperbolic_range_eV": 0.0, "absorption_of_a_small_sphere_in_water_um2_per_um3": {"400 to 700 nm": 18, "700 to 1350 nm": 4.8}, "mean_interband_ε2_from_800_to_2500_nm": 33}, "structure": {"cell": {"a": 3.436, "c": 11.14}, "sites": [["La", "2a", 0, 0, 0], ["Cr", "2c", 0, 0.5, 0.25], ["Mn", "2d", 0, 0.5, 0.75], ["C", "4e", 0, 0, 0.3474]], "relaxed_in": "r²SCAN", "starting_structure": "a calculated one from the Alexandria database"}, "ground_state": {"method": "r²SCAN", "program": "dft", "energy_above_hull_meV_per_atom": 92, "magnetic_order": "ferrimagnetic"}, "notes_on_the_results": {"notes": ["The free electrons' plasma energy is 2.94 eV (3.4 across c and 1.6 along c). The plasmon is given for light polarised across c, where the crystal conducts best. That polarisation's ε₁ first rises through zero at 0.43 eV, but with an ε₂ of 38 that is too damped to count as a plasmon. The lowest zero that is sharp, or has little loss, is the plasmon at 12.19 eV.", "Up to 8 eV, the mean ε₂ of the transitions between bands has a local peak of 41 at 0.8 eV. For light polarised across c, the ε₂ of the transitions between bands is already over 1 at 0.3 eV, the lowest energy that is looked at, so no onset is given. A clear window, in which it stays under 1 just above the plasmon, is looked for only where the plasmon lies under 5 eV.", "At 633 nm, by axis, ε is −2.9 + 17i across c and 4.1 + 14i along c. Depending on the polarisation, it reflects 55% across c and 44% along c, a contrast of 11 points.", "The absorption of a small sphere of it in water has no strong, clear peak between 0.5 and 5 eV, but rises to 41 μm² per μm³ by 5 eV. The sphere's plasmon needs ε₁ near −3.5 and a small ε₂.", "From 5.03 eV to 6.61 eV, ε₁ is negative for one polarisation and positive for another, and that is the widest of several such stretches. But to count as hyperbolic it has to be larger in size than ε₂ in both, and no such range is 0.05 eV wide. Within that stretch it comes nearest at 5.60 eV, where ε is −1.6 + 8.0i across c and 4.2 + 11i along c.", "The remaining notes are on the crystal's structure and ground state.", "Against the structure on which the magnetic orders were first compared, the lowest one's relaxation strains the crystal by up to 1.6% and shifts atoms by up to 0.07 Å."]}, "run_times": {"this_property": ["r²SCAN single point with independent-particle optics (5 atoms, 1,568 k-points, 784-point k-mesh for the optics, 69 bands, k·p interpolation between the k-points, spin-polarised): 77 s on 4 vCPUs (AMD EPYC)."]}}